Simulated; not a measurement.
{"formula": "RbNaSnO3", "space_group": "C2/c", "property": "band gap", "method": {"name": "HSE06, without phonons or spin–orbit coupling, but for the values that name the coupling", "program": "dft", "known_error": "In our tests on 31 oxides and halides of Zn, Cd, Ga, In, Ge, Sn or Sb, HSE06's gap was nearly always narrower than the measured one, by 0.55 eV on average."}, "notes": ["The change that spin–orbit coupling makes to the gap is from HSE06 made self-consistent with it.", "Coordinates of k are in the reciprocal axes of the conventional cell."], "values": {"band_gap_eV": 3.76, "gap_type": "direct", "valence_top_at": "Γ", "conduction_bottom_at": "Γ", "least_direct_gap_eV": 3.76, "band_gap_with_spin_orbit_eV": 3.75, "least_direct_gap_with_spin_orbit_eV": 3.75}, "structure": {"cell": {"a": 5.954, "b": 11.531, "c": 5.732, "beta": 97.31}, "sites": [["Rb", "4e", 0, 0.2361, 0.25], ["Na", "4e", 0, 0.9215, 0.25], ["Sn", "4e", 0, 0.5571, 0.25], ["O", "4e", 0, 0.7246, 0.25], ["O", "8f", 0.2204, 0.4751, 0.4971]], "relaxed_in": "r²SCAN", "starting_structure": "a calculated one, made by putting other elements into a structure from the Materials Project or the Crystallography Open Database and relaxing it with the learned potential PET-OMat"}, "ground_state": {"method": "r²SCAN", "program": "dft", "energy_above_hull_meV_per_atom": 37, "band_gap_eV": 2.71, "band_gap_with_spin_orbit_eV": 2.71, "magnetic_order": "none"}, "notes_on_the_results": {"notes": ["The valence bands are as high at a point near k = (0, 0.48, 0), to within 0.01 eV."]}, "run_times": {"this_property": ["HSE06 single point with band energies, 2 runs (12 atoms): 7 s (3×3×3 k-mesh, bands at 1 k-point) and 12 s (45 k-points, bands at 6 k-points) on 16 vCPUs (AMD EPYC).", "HSE06+SOC single point with band energies (12 atoms, 3×3×3 k-mesh, bands at 1 k-point): 25 s on 16 vCPUs (AMD EPYC).", "Together these used 12 vCPU-minutes."]}}